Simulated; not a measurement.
{"formula": "MoPd2Au", "space_group": "R-3m", "property": "electric field gradients and quadrupole couplings", "method": {"name": "r²SCAN", "program": "our DFT code", "known_error": "These runs use's own PAW data, which differ from the ground state's."}, "notes": ["The gradients are for atoms at rest. Vzz is the tensor's principal value of largest size. A coupling is the size of eQVzz/h, for the isotope's tabulated quadrupole moment Q (Stone, IAEA, INDC(NDS)-0833, 2021).", "Spin–orbit coupling is left out, which can move the gradients at and beside Au. In our tests it moved some heavy elements' by next to nothing, and Bi's in Bi₂Se₃ by over half."], "caution": "Some of these results are doubtful; see the notes after them.", "structure": {"cell": {"a": 2.797, "c": 27.738}, "sites": [["Mo", "3a", 0, 0, 0], ["Pd", "6c", 0, 0, 0.2539], ["Au", "3b", 0, 0, 0.5]], "relaxed_in": "r²SCAN", "starting_structure": "a calculated one from the Alexandria database"}, "values": {"sites": {"Mo": {"Vzz_1e21_V_per_m2": 1.42, "asymmetry": 0.0, "isotope": "95Mo", "quadrupole_coupling_size_MHz": 0.754, "highest_NQR_line_MHz": 0.226}, "Pd": {"Vzz_1e21_V_per_m2": 5.93, "asymmetry": 0.0, "isotope": "105Pd", "quadrupole_coupling_size_MHz": 94.7, "highest_NQR_line_MHz": 28.4}, "Au": {"Vzz_1e21_V_per_m2": 13.3, "asymmetry": 0.0, "Vzz_axis": "along c", "isotope": "197Au", "quadrupole_coupling_size_MHz": 175, "highest_NQR_line_MHz": 87.7}}}, "ground_state": {"method": "r²SCAN", "program": "our DFT code", "energy_above_hull_meV_per_atom": 58, "magnetic_order": "none"}, "notes_on_the_results": {"notes": ["By Löwdin's projections in our DFT code, Au's d orbitals hold 9.73 electrons, and dxy + dx²−y² − (dxz + dyz)/2 − dz² is −0.01, with z along the axis of Vzz. These counts move charge from anions to cations, so they compare only between sites with like neighbours, and to about 0.03 electron. A positive imbalance makes Vzz more positive, but uneven p orbitals, which aren't counted, often outweigh it.", "The gradient at Pd is what is left of large parts that cancel. In our repeats of gradients over 0.3 × 10²¹ V/m² that passed our other checks, our DFT code's and VASP's sizes differed by over a quarter at 3 of 36 sites of Pd.", "The gradient at Au is less sure than the known error says. Those of linear gold(I) were 11 to 38% too small, and those of square-planar gold(III) up to 1.9 mm/s off, most of all where the measured one is near zero.", "At Mo and Pd, a coarser mesh of k-points may change the gradient by up to a quarter, or by 0.04 × 10²¹ V/m² where it is small."]}, "run_times": {"this_property": ["Our DFT code, r²SCAN single point with electric field gradients (4 atoms, 16,000 k-points): 88 s on 4 vCPUs (Intel Xeon).", "Our DFT code, r²SCAN single point with electric field gradients on a coarser k-mesh as a check (4 atoms, 6,912 k-points): 31 s on 4 vCPUs (Intel Xeon).", "Our DFT code, r²SCAN single point (4 atoms, 3,456 k-points): 19 s on 4 vCPUs (Intel Xeon).", "Together these used 9.2 vCPU-minutes."]}}